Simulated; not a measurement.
{"formula": "ZnMnAsO6", "space_group": "P-31c", "property": "electric field gradients and quadrupole couplings", "method": {"name": "r²SCAN+U (U = 1.7 eV on Mn)", "program": "dft", "known_error": "In our tests on 74 crystals, none a known magnet or with a U, 83 quadrupole couplings lay typically 10% from the measured ones, but small ones can be far off, and in four salts with nearly degenerate d orbitals Fe's Mössbauer splittings were mostly 1.6 to 3 times too large."}, "notes": ["The gradients are for atoms at rest. Vzz is the tensor's principal value of largest size. A coupling is the size of eQVzz/h, for the isotope's tabulated quadrupole moment Q (Stone, IAEA, INDC(NDS)-0833, 2021).", "The gradients are those of the magnetic state, whose order, uneven filling of the orbitals or slight distortion can give a site a gradient or an asymmetry that the structure's symmetry forbids. Where it makes a site's atoms differ, the largest is given. An NQR line leaves out the hyperfine field of that order, which would split it.", "The remaining notes are on the crystal's structure and ground state.", "r²SCAN+U can choose the wrong magnetic order, or give one to a crystal that really has none."], "caution": "Some of these results are doubtful; see the notes after them.", "values": {"sites": {"Zn": {"Vzz_1e21_V_per_m2": -0.38, "asymmetry": 0.0, "isotope": "67Zn", "quadrupole_coupling_size_MHz": 1.12, "highest_NQR_line_MHz": 0.336}, "Mn": {"Vzz_1e21_V_per_m2": 1.46, "asymmetry": 0.0, "isotope": "55Mn", "quadrupole_coupling_size_MHz": 11.7, "highest_NQR_line_MHz": 3.5}, "As": {"Vzz_1e21_V_per_m2": 1.91, "asymmetry": 0.0, "Vzz_axis": "along c", "isotope": "75As", "quadrupole_coupling_size_MHz": 14.4, "highest_NQR_line_MHz": 7.19}, "O": {"Vzz_1e21_V_per_m2": -7.1, "asymmetry": 0.72, "isotope": "17O", "quadrupole_coupling_size_MHz": 4.4, "highest_NQR_line_MHz": 1.22}}}, "structure": {"cell": {"a": 4.853, "c": 8.722}, "sites": [["Zn", "2b", 0, 0, 0], ["Mn", "2c", "1/3", "2/3", 0.25], ["As", "2d", "2/3", "1/3", 0.25], ["O", "12i", 0.0088, 0.3633, 0.6352]], "relaxed_in": "r²SCAN+U (U = 1.7 eV on Mn)", "starting_structure": "a calculated one from the Alexandria database"}, "ground_state": {"method": "r²SCAN+U", "program": "dft", "energy_above_hull_meV_per_atom": 101, "magnetic_order": "ferromagnetic"}, "notes_on_the_results": {"notes": ["By Löwdin's projections, As's p orbital along the axis of Vzz holds 0.65 electrons, and the two across it 0.67 each on average. These counts move charge from anions to cations, so they compare only between sites with like neighbours, and to about 0.03 electron. In our tests an imbalance of under 0.2 electron followed the gradient poorly.", "At Zn, Mn and O, a coarser mesh of k-points may change the gradient by up to a quarter, or by 0.04 × 10²¹ V/m² where it is small.", "The remaining notes are on the crystal's structure and ground state.", "The electrons with a U may settle in several states, and this is the lowest that a search found in this cell.", "The crystal comes out as a metal with its U, which suits insulators: a U favours moments, and an order of charges or orbitals that would open a gap can be missed."]}, "run_times": {"this_property": ["r²SCAN+U single point with electric field gradients, 2 runs (18 atoms, spin-polarised): 27 s (600 k-points) and 55 s (1,296 k-points) on 16 vCPUs (AMD EPYC).", "r²SCAN+U single point (18 atoms, 600 k-points, spin-polarised): 32 s on 16 vCPUs (AMD EPYC).", "Together these used 30 vCPU-minutes."]}}